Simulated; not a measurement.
{"formula": "Ta4AlC3", "space_group": "P6_3/mmc", "property": "a first look at the phonon spectrum and its stability", "method": {"name": "harmonic phonons in a learned potential, starting from the crystal as relaxed in r²SCAN", "program": "the learned potential PET-OMAD", "settings": {"potential": "PET-OMAD"}, "run_in": "PET-OMAD", "by_quantity": ["standard entropy: PET-OMAD, harmonic, on a structure that the potential relaxed and DFT didn't, at 298 K", "heat capacity: PET-OMAD, harmonic, at constant volume, on a structure that the potential relaxed and DFT didn't, at 298 K", "highest phonon at Γ without LO–TO splitting: PET-OMAD, harmonic, on a structure that the potential relaxed and DFT didn't"], "in_general": "The potential, and not DFT, relaxes the crystal. Force constants come from moving each atom in a supercell. A potential has no electric fields or spins, so the LO–TO splitting is missing. In PET-MAD, 14 of 217 non-magnetic crystals known at room temperature have imaginary modes, and nine in ten of the stable ones' entropies lie within 8% of measured ones (CRC Handbook; Robie and Hemingway, 1995). The potential gives the forces, and no DFT is run. Our own scripts relax the crystal, and find the force constants and frequencies at the calculated wavevectors. phonopy interpolates, and the scripts sum over its modes.", "caveats": ["Two forms have this group. This is α, of the Ti₄AlN₃ type, and β is calculated apart."]}, "notes": ["Dispersion: every mode's frequency in cm⁻¹ along three lines from Γ, in the reciprocal axes of the conventional cell, up to the wave that doubles the primitive cell. A point with * is interpolated."], "values": {"has_no_imaginary_phonon_by_a_learned_potential": true, "lowest_optical_phonon_at_Γ_(negative_if_imaginary)_by_a_learned_potential_in_cm⁻¹": 40, "highest_phonon_at_Γ_without_the_LO_shift_by_a_learned_potential_in_cm⁻¹": 700, "lowest_phonon_among_the_waves_that_double_the_cell_(negative_if_imaginary)_by_a_learned_potential_in_cm⁻¹": 24, "most_imaginary_phonon_(negative_or_0_if_there_is_none)_by_a_learned_potential_in_cm⁻¹": 0, "top_of_the_phonon_spectrum_by_a_learned_potential_in_cm⁻¹": 716, "mean_phonon_frequency_by_a_learned_potential_in_cm⁻¹": 351, "ratio_of_the_lowest_phonon_gap's_upper_edge_to_its_lower_(1_if_there_is_no_gap)_by_a_learned_potential": 1.26, "zero-point_energy_by_a_learned_potential_in_meV_per_atom": 65.2, "vibrational_entropy_at_298_K_by_a_learned_potential_in_J/(K·mol_of_atoms)": 22.3, "harmonic_heat_capacity_at_298_K_by_a_learned_potential_in_J/(K·mol_of_atoms)": 19.0}, "structure": {"cell": {"a": 3.125, "c": 24.168}, "sites": [["Ta", "4e", 0, 0, 0.1574], ["Ta", "4f", "1/3", "2/3", 0.0553], ["Al", "2c", "1/3", "2/3", 0.25], ["C", "2a", 0, 0, 0], ["C", "4f", "1/3", "2/3", 0.6079]], "relaxed_in": "r²SCAN", "starting_structure": "a measured one from the Crystallography Open Database"}, "notes_on_the_results": {"notes": ["Harmonic phonons in the learned potential PET-OMAD, which learned PBEsol, from moving each atom in a supercell at least 10 Å across. The potential itself relaxed the crystal, to 12.58 Å³ per atom, and every value here is for that structure, which DFT didn't relax.", "Stability: no mode is imaginary at the wavevectors that were calculated, and the interpolation finds none between them, though it can miss a weak instability to a uniform strain.", "At Γ the optical modes are at 40 (×2), 60, 62 (×2), 81 (×2), 89, 116 (×2), 123 (×2), 123, 127 (×2), 129 (×2), 163, 180, 183 (×4), 188, 193, 330, 330, 601 (×2), 601 (×2), 614, 615, 642, 643, 673 (×2), 675 (×2), 677 (×2), 679 (×2), 699 and 700 cm⁻¹. The whole spectrum's top is 716 cm⁻¹.", "On the zone's boundary, where a wave doubles the cell, the lowest mode at each point is 24 cm⁻¹ at A, 127 cm⁻¹ at M and 128 cm⁻¹ at L. The softest has 93% of its kinetic energy on Ta, and moves the atoms mostly perpendicular to c.", "Branches, with each element's share of their kinetic energy: 28 from 0 to 261 cm⁻¹ (84% Ta, 15% Al); 2 from 330 to 342 cm⁻¹ (97% Al); 18 from 601 to 716 cm⁻¹ (98% C). The widest gap between them spans 259 cm⁻¹. The lowest gap runs from 261 to 330 cm⁻¹, and the frequency of its upper edge is 1.26 times that of its lower edge.", "The mean frequency is 351 cm⁻¹. By element it is 148 for Ta, 251 for Al and 655 for C. At 298 K the root-mean-square displacement along one axis, averaged over all directions, is 0.051 Å for Ta, 0.079 Å for Al and 0.057 Å for C.", "The zero-point energy is 65.2 meV per atom, and the vibrational free energy, with it, is 32 meV per atom at 298 K, −63 at 600 K and −244 at 1000 K. At 298 K the entropy is 22.3 and the heat capacity at constant volume 19.0 J/(K·mol of atoms), which is 76% of 3R. These leave out anharmonicity, thermal expansion and any part of the electrons or spins.", "Along (ζ, 0, 0), ζ = 0: 0 (×3), 40 (×2), 60, 62 (×2), 81 (×2), 89, 116 (×2), 123 (×2), 123, 127 (×2), 129 (×2), 163, 180, 183 (×4), 188, 193, 330, 330, 601 (×2), 601 (×2), 614, 615, 642, 643, 673 (×2), 675 (×2), 678 (×2), 679 (×2), 699, 700; ζ = 1/4*: 92, 94, 99, 101, 101, 103, 109, 110, 122, 126, 130, 131, 131, 137, 140, 142, 143, 145, 159, 161, 170, 175, 178, 180, 191, 191, 230, 230, 333, 333, 608 (×2), 620, 621, 625, 626, 654, 655, 663, 664, 677, 679, 680, 682, 690, 691, 705, 705; ζ = 1/2: 127, 128, 128, 129, 132, 136, 137, 138, 139, 143, 143, 144, 146, 147, 150, 151, 157, 162, 166, 168, 175, 177, 179, 180, 193, 193, 261 (×2), 339 (×2), 622, 622, 630 (×2), 639, 640, 665 (×2), 671, 671, 682, 683, 684, 686, 697, 698, 715, 716.", "Along (ζ, ζ, 0), ζ = 0: as above; ζ = 1/3: 131, 131, 134 (×2), 134 (×2), 141, 144 (×2), 144, 145 (×2), 148, 153, 162 (×2), 162, 163 (×2), 164, 167 (×2), 171 (×2), 235, 235, 241 (×2), 342 (×2), 644 (×2), 645 (×2), 646 (×2), 647 (×2), 659, 659, 695, 696 (×2), 696 (×2), 697, 698, 700; ζ = 1/2: 127, 128, 128, 129, 132, 136, 137, 138, 139, 143, 143, 144, 146, 147, 150, 151, 157, 162, 166, 168, 175, 177, 179, 180, 193, 193, 261 (×2), 339 (×2), 622, 622, 630 (×2), 639, 640, 665 (×2), 671, 671, 682, 683, 684, 686, 697, 698, 715, 716.", "Along (0, 0, ζ), ζ = 0: as above; ζ = 1/4*: 12 (×2), 18, 35 (×2), 52, 66 (×2), 79 (×2), 97, 117 (×2), 119, 121 (×2), 128 (×2), 129 (×2), 166, 177, 183 (×4), 189, 193, 330, 330, 601 (×2), 601 (×2), 614, 615, 642, 643, 673 (×2), 675 (×2), 678 (×2), 679 (×2), 699, 699; ζ = 1/2: 24 (×4), 36 (×2), 73 (×4), 109 (×2), 119 (×4), 129 (×4), 172 (×2), 183 (×4), 191 (×2), 330 (×2), 601 (×4), 615 (×2), 642 (×2), 674 (×4), 679 (×4), 699 (×2)."]}, "run_times": {"this_calculation": ["The learned potential PET-OMAD, relaxation, and finite-displacement phonons in a supercell (384 atoms, 96 displacements): 72 s on 4 vCPUs (Intel Xeon).", "phonopy, phonon spectrum and thermal properties from given force constants (16 atoms): 2 s on 4 vCPUs (AMD EPYC).", "phonopy, phonon dispersion from given force constants (16 atoms): 2 s on 4 vCPUs (AMD EPYC).", "Together these used 5.1 vCPU-minutes."]}}